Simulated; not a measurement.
{"formula": "BeGeAs2", "space_group": "I-42d", "property": "point defect", "of": {"defect": "Sb on Ge's site"}, "method": {"name": "r²SCAN supercell at one k-point, searched from several starting structures in PBEsol, corrected for its size, and set against HSE06's band edges", "program": "VASP 6.6.1, with our DFT code for the band edges and the permittivity, and pydefect 0.10.1 for the correction", "known_error": "Twenty donors' levels were 0.15 eV from measured ones on average, but the seven deeper than 0.1 eV were 0.4 off and the worst 1.4; formation energies were 0.5 eV off for Schottky and Frenkel pairs, nearly all in halides, and a like calculation of neutral oxygen vacancies was 0.8 eV off."}, "notes": ["Charges from +1 to −1 were calculated, in a supercell of 48 atoms whose images lie 10.1 Å apart. There, at one mean-value k-point, away from Γ, VASP relaxed nine defect structures with PBEsol, and then, with r²SCAN, the best at each charge that the defect held. A relaxation stops, often at its first step in the second functional, once it is predicted to gain under 4 meV more in the first or 8 meV in the second, and that gain is counted. One that runs out of steps may have up to 50 meV left. The size correction (after Kumagai and Oba) uses a static permittivity of 12.1 to 12.3 by axis."], "caution": "Some of these results are doubtful; see the notes after them.", "values": {"host_band_gap_eV": 1.3, "stable_charges": [1, 0], "transition_levels": [{"charges": "+1/0", "above_valence_band_eV": 1.08, "below_conduction_band_eV": 0.21, "kind": "probably a shallow donor"}], "formation_energy_with_fermi_level_at_valence_band_top_eV": {"+1": 0.29, "0": 1.38}, "formation_energy_with_fermi_level_in_mid_gap_eV": 0.94, "growth_for_these_energies": {"favours_the_defect": "most", "chemical_potentials_from_elements_at_0_K_eV": {"Sb": 0.0, "Ge": -0.26}, "in_equilibrium_with": ["elemental Sb", "solid BeAs₂ (structure by analogy)"]}, "unpaired_electrons": {"+1": 0, "0": 1}}, "structure": {"cell": {"a": 5.4, "c": 10.849}, "sites": [["Be", "4a", 0, 0, 0], ["Ge", "4b", 0, 0, 0.5], ["As", "8d", 0.2217, 0.25, 0.125]], "relaxed_in": "r²SCAN", "starting_structure": "a calculated one from the Materials Project"}, "ground_state": {"method": "r²SCAN", "program": "our DFT code", "energy_above_hull_meV_per_atom": 0, "magnetic_order": "none"}, "notes_on_the_results": {"notes": ["Aligned by the mean electrostatic potential, HSE06's valence-band top lies 0.19 eV below r²SCAN's, and its conduction-band bottom 0.18 eV above r²SCAN's, whose gap is 0.92 eV with the supercell's settings. Unless it is said below, a deep level stays put while those edges move, so its depth changes by that edge's shift.", "At a charge of 0 the electron has a wide orbital made of the band's own states, so that electron's energy is counted from the conduction-band bottom, and moves with it from r²SCAN to HSE06.", "At a charge of +1, it has 4 As at 2.58 Å, where Ge had 4 As at 2.43 Å. At a charge of 0, with one unpaired electron and 51% of the atoms' spin on four As and one Sb, it has 4 As at 2.62 Å, where Ge had 4 As at 2.43 Å.", "The following capture's numbers are only for information, and aren't settled, since a carrier has a wide orbital, which so small a cell confines. At a charge of 0 the defect can capture a hole from the valence-band top, which frees 1.08 eV. The atoms then move, by 1.0 amu^½ Å in mass-weighted distance, and give 0.07 eV to phonons, so the emission peaks at 1.01 eV. They relax too little within the cell for the phonons' energy to be told from noise, but by a classical estimate the band is 0.14 eV wide at half its height at 300 K. As it came, that energy is 28 meV, for a Huang–Rhys factor of 2.5, which is only for information. The two states' parabolas cross 3.7 eV up, which is the classical barrier to capture without light. Any error in HSE06's gap passes into these energies.", "At a charge of −1 the extra electrons spread widely from each of the search's usual starting structures that settled in PBEsol, whose conduction band lies too low. So four distorted starting structures were relaxed again at a k-point where that band lies 0.44 eV higher. None gave a settled structure with those electrons localised in the gap. A DX centre isn't ruled out.", "With the Fermi level at the valence-band top, the formation energy is 2.69 eV at a charge of −1. By these runs that charge is never stable, and in a larger cell the defect may not keep it.", "The level (+1/0) is probably shallow, since nearly all of its depth is the correction for the cell's size. Only the nearest neighbours are listed, so longer bonds may be left out.", "The remaining notes are on the crystal's structure and ground state.", "At its size, the gap in r²SCAN is typically 20 to 40% too narrow, by our tests, and can be under half the real one."]}, "run_times": {"this_property": ["Our DFT code, r²SCAN single point (8 atoms, 75 k-points): 8 s on 4 vCPUs (AMD EPYC).", "Our DFT code, HSE06 single point with band energies (8 atoms, 5×5×5 k-mesh, bands at 4 k-points): 63 s on 16 vCPUs (AMD EPYC).", "Our DFT code, r²SCAN single point with band energies (8 atoms, 147 k-points, bands at 4 k-points): 8 s on 4 vCPUs (AMD EPYC).", "Our DFT code, r²SCAN DFPT Γ-point phonons, permittivity and Born charges with their ground state (8 atoms, 147 k-points, 8×8×8 k-mesh for the density and further k-points of its own for the field's response): 3.5 min on 4 vCPUs (Intel Xeon 6975P-C).", "pydefect, finite-size charge corrections, 11 runs: 2 s each on 4 vCPUs (Intel Xeon), summing to 22 s.", "Its runs, timed or not, include those on the perfect crystal, and any on an element, but not those behind its hull of competing phases."]}}